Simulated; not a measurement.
{"formula": "KCe2NbO6", "space_group": "C2/m", "property": "effective masses", "method": {"name": "r²SCAN+U without spin–orbit coupling or phonons, as the bare bands' conductivity masses, averaged over each edge's carriers at 300 K", "program": "The DFT code and BoltzTraP2 26.3.1"}, "notes": ["A carrier's mass is the harmonic mean over directions.", "The distance to the next band is the least at one k-point, among the states within 0.1 eV of the edge.", "The moments are held in their order, which a real crystal may have lost at 300 K. Another order, even of nearly the same energy, can halve or double a heavy mass.", "Values are capped at 50 mₑ. A heavier mass is only rough, and the interpolation's noise can make it far too light.", "These masses can depend strongly on the U, and with the same U two codes differed by a quarter in one of our tests. Real carriers in such a crystal may hop as small polarons, which are left out.", "Coordinates of k are in the reciprocal axes of the conventional cell.", "The remaining notes are on the crystal's structure and ground state.", "In our tests on UO₂, CeO₂ and CeF₃, the gap in r²SCAN+U was about 1 to 3 eV too narrow (against the measured gaps in Chen and Kaltsoyannis, J. Phys. Chem. C 126, 11426, 2022; Lukens et al., Chemical Science, 2023; and Itoh et al., Journal of Luminescence, 2009).", "r²SCAN+U can choose the wrong magnetic order, or give one to a crystal that really has none."], "caution": "Some of these results are doubtful; see the notes after them.", "values": {"electron_mass_mₑ": 4.6, "electron_masses_by_direction_mₑ": {"along b": 2.4, "at 14° from the normal to the ab plane": 5.0, "at 14° from a": 26}, "electron_density_of_states_mass_mₑ": 6.6, "effective_density_of_conduction_states_at_300_K_per_cm3": 4.3e+20, "conduction_bottom_at": "zone-boundary point k = (0, 0, 0.5)", "distance_to_the_next_conduction_band_of_its_spin_eV": 0.07, "hole_mass_mₑ": "over 50", "hole_masses_by_direction_mₑ": {"along b": "over 50", "at 10° from c": "over 50", "at 10° from the normal to the bc plane": "over 50"}, "hole_density_of_states_mass_mₑ": 28, "effective_density_of_valence_states_at_300_K_per_cm3": 3.8e+21, "valence_top_at": "zone-boundary point k = (0.5, 0.5, 0)", "distance_to_the_next_valence_band_of_its_spin_eV": 0.14}, "structure": {"cell": {"a": 12.633, "b": 5.743, "c": 8.832, "beta": 105.78}, "sites": [["K", "4i", 0.1151, 0, 0.4807], ["Ce", "4i", 0.1294, 0, 0.9286], ["Ce", "4i", 0.4103, 0, 0.7935], ["Nb", "4i", 0.3414, 0, 0.2975], ["O", "4g", 0, 0.2511, 0], ["O", "4i", 0.3239, 0, 0.4971], ["O", "8j", 0.0477, 0.2688, 0.7067], ["O", "8j", 0.237, 0.2323, 0.1694]], "relaxed_in": "r²SCAN+U (U = 1 eV on Ce)", "starting_structure": "a guess, made by putting other elements into another crystal's structure, and relaxing or resizing it with learned potentials"}, "ground_state": {"method": "r²SCAN+U", "program": "dft", "energy_above_hull_meV_per_atom": 0, "magnetic_order": "antiferromagnetic", "kind_of_order_is_decided_in_this_method": false}, "notes_on_the_results": {"notes": ["Holes, whose edge lies at the zone-boundary point k = (0.5, 0.5, 0): 51 mₑ along b, 770 at 10° from c and 1000 at 10° from the normal to the bc plane, with a harmonic mean of 140. Their density-of-states mass, with all bands and valleys, is 28.5 mₑ. At the edge's own wavevector, the next band of its spin lies 0.15 eV lower. Among the states within 0.1 eV of the edge, that vertical distance falls to about 0.14 eV.", "HSE06 puts the conduction bottom at zone-boundary point k = (1, 0, −0.5), so the electrons' masses may differ from these.", "The gap of these bands, 1.31 eV, is well under HSE06's, 2.83, so their edges may be other states than the real ones, or have other shapes.", "The conduction band may be cerium's 4f, which r²SCAN misplaces.", "The remaining notes are on the crystal's structure and ground state.", "The magnetic order is undecided, since the lowest states are too close to rank with confidence.", "The gap depends on the order: in r²SCAN+U and on the same k-points, another state, with a net moment of 1.0 μB per formula unit, has a gap that is 0.06 eV narrower."], "on_the_method": {"known_error": "We have no test on magnets or on bands as narrow as its electrons' and holes', whose masses depend strongly on the functional and the U, and whose real carriers often hop as small polarons."}}, "run_times": {"this_property": ["r²SCAN+U single point with band energies, 5 runs (20 atoms, 144 k-points, spin-polarised): from 4.0 min (bands at 1 k-point) to 8.5 min (bands at 293 k-points) on 16 vCPUs (Intel Xeon), summing to 33 min.", "BoltzTraP2, band interpolation and Boltzmann transport (20 atoms, 14 bands, 344 irreducible k-points): 6 s on 4 vCPUs (Intel Xeon).", "Together these used 8.8 vCPU-hours."]}}